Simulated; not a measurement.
{"formula": "MnB4", "space_group": "Pnnm", "property": "the thermal expansion, the Grüneisen parameter, and the volume and bulk modulus when warm", "method": {"name": "quasi-harmonic phonons, starting from the crystal as relaxed in r²SCAN", "program": "The DFT code; the learned potential PET-OMat", "settings": {"functional": "PBEsol", "axes": false}, "run_in": "PBEsol", "in_general": "Phonons at a few wavevectors are calculated with the crystal pulled and pushed, after relaxing it in the chosen functional. Grüneisen's relation gives the expansion, at the volume of 0 K. Further anharmonicity and magnetic disorder are left out. For 50 simple crystals at 300 K, PBEsol and r²SCAN were typically 5–10% off measurement, and one time in ten a quarter off (Adachi, 2009; Corruccini and Gniewek, 1961; others). The DFT code gives the forces and stresses. Our own scripts take the compliance and the phonons by finite differences, and sum over the modes. Learned potentials, on structures that they relaxed, usually guide the choice of wavevectors and swelling."}, "caution": "Some of these results are doubtful; see the notes after them.", "structure": {"cell": {"a": 4.594, "b": 5.336, "c": 2.938}, "sites": [["Mn", "2a", 0, 0, 0], ["B", "4g", 0.1666, 0.3691, 0], ["B", "4g", 0.2345, 0.6835, 0]], "relaxed_in": "r²SCAN", "starting_structure": "a calculated one from the Materials Project"}, "values": {"mean_linear_thermal_expansion_at_300_K_by_PBEsol_in_10⁻⁶/K": null, "mean_linear_thermal_expansion_from_300_to_1000_K_by_PBEsol_in_10⁻⁶/K": null, "mean_Grüneisen_parameter_at_300_K_by_PBEsol": null, "thermal_pressure_coefficient_at_300_K_by_PBEsol_in_MPa/K": null, "Reuss_bulk_modulus_at_300_K_by_PBEsol_in_GPa": null, "heat_capacity_at_constant_pressure_at_300_K_by_PBEsol_in_J/(K·mol_of_atoms)": null, "volume_at_300_K_with_vibrations_by_PBEsol_in_Å³_per_atom": null, "mean_linear_thermal_expansion_at_300_K_in_the_full_quasi-harmonic_approximation_by_PBEsol_in_10⁻⁶/K": null, "share_of_the_positive_part_of_the_expansion_at_300_K_that_modes_with_a_negative_Grüneisen_parameter_cancel_by_PBEsol_in_%": null}, "notes_on_the_results": {"notes": ["Thermal expansion, quasi-harmonic to first order, in the DFT code with PBEsol, after relaxing the crystal again in that method, to 7.11 Å³ per atom. Its largest moment there is 0.56 μB, where r²SCAN gave 0.73. The expansion isn't settled, since its modes vary too much over the zone: a set of wavevectors and a finer one give mean linear coefficients of 3.4 and 2.3 × 10⁻⁶/K. The numbers that follow may be far off, and aren't counted as results. The phonons are frozen waves at 3 special wavevectors, in supercells of up to 40 atoms, with the crystal pulled and pushed by up to 0.8%. As a check, another set that samples the zone more coarsely (3 special wavevectors, in supercells of up to 40 atoms) gives a mean coefficient of 3.4 × 10⁻⁶/K and a mean Grüneisen parameter of 0.84. Both sets were chosen by the learned potential PET-OMat, which gives 6.8 × 10⁻⁶/K for the mean coefficient, on a structure that the potential relaxed and DFT didn't.", "At 300 K the mean linear coefficient is 2.3 × 10⁻⁶/K. The mean coefficient is 0.5 at 200 K, 3.4 at 400 K, 4.1 at 500 K, 4.8 at 700 K, 5.2 at 1000 K and 5.3 at 1300 K, and averages 4.4 from 300 to 1000 K. The modes and the stiffness are kept as at 0 K, so a real crystal's coefficient usually rises further when hot. At 100 K these wavevectors give −1.4, which may be far off, since they stand poorly for the lowest modes.", "At 300 K the coefficient is the mean Grüneisen parameter, 0.56, times the heat capacity, 3.31 J/(K cm³), over three times the bulk modulus, 269.1 GPa by Reuss's bound, all at the volume that zero-point motion gives at 0 K. The first two multiply to the thermal pressure coefficient, by which the pressure rises at fixed volume: 1.85 MPa/K. The full quasi-harmonic approximation, which lets the crystal soften as it swells and here, as a simplification, takes each frequency as a straight line in the strain, gives 2.4 × 10⁻⁶/K, which is no surer.", "The lowest third of the modes, at 320 cm⁻¹ on average and with 55% of their kinetic energy on Mn, have a Grüneisen parameter of −0.09, and add −0.2 × 10⁻⁶/K to the mean coefficient. For the middle third (582 cm⁻¹, 97% on B) those are 1.21 and 1.6, and for the highest (794 cm⁻¹, 99% on B) 1.25 and 1.0. In the coarser set of wavevectors the parameters differ from these by up to 0.59, and the frequencies by up to 1%. The electrons add −0.1 × 10⁻⁶/K to the mean coefficient.", "Modes with a negative Grüneisen parameter, which stiffen as the crystal swells, take 2.2 × 10⁻⁶/K from the mean coefficient, which is 49% of what the rest adds. In the coarser set that share is 24%. They lie at 87 cm⁻¹ on average, with 93% of their kinetic energy on Mn.", "Zero-point motion changes the static crystal's volume by +1.00%, and warming to 300 K by a further 0.00%, which makes 7.18 Å³ per atom. That takes the bulk modulus from the static crystal's 278.2 GPa to 269.1. The heat capacity at 300 K is 14.3 J/(K·mol of atoms) at constant volume, and 14.3 at constant pressure. Of each, 0.1 is the electrons'.", "The calculated modes' frequencies follow, in cm⁻¹ at the volume of 0 K, with each one's Grüneisen parameter under an even pressure in brackets. At q = (1/4, 1/4, 0), which stands for 25.0% of the zone: 165 (0.84), 180 (0.78), 257 (1.54), 276 (1.09), 298 (1.62), 309 (2.01), 403 (1.11), 415 (1.04), 427 (1.31), 429 (1.24), 444 (1.05), 446 (0.99), 465 (1.17), 527 (1.26), 552 (1.34), 562 (1.51), 602 (1.41), 642 (1.37), 675 (1.50), 678 (1.37), 688 (1.52), 690 (1.23), 709 (1.44), 719 (1.19), 730 (1.24), 731 (1.35), 882 (0.97), 898 (1.01), 926 (0.94), 944 (1.01). At q = (1/4, 1/4, 1/4), which stands for 50.0% of the zone: 168 (−0.94), 236 (−0.03), 248 (1.02), 303 (1.41), 313 (1.31), 328 (1.88), 392 (1.28), 409 (1.42), 429 (0.85), 450 (0.84), 485 (1.05), 491 (1.10), 534 (0.94), 550 (1.26), 566 (1.26), 587 (1.43), 609 (1.35), 649 (1.20), 664 (1.44), 672 (1.21), 683 (1.44), 702 (1.38), 706 (1.47), 723 (1.34), 739 (1.21), 744 (1.24), 885 (1.02), 897 (1.05), 932 (1.00), 935 (1.01). At q = (1/4, 1/4, 1/2), which stands for 25.0% of the zone: 82 (−17), 83 (−19), 307 (1.11), 313 (1.17), 354 (0.93), 359 (1.03), 386 (1.84), 387 (1.83), 418 (0.98), 424 (0.88), 494 (1.11), 497 (1.05), 598 (0.99), 602 (1.10), 629 (1.08), 638 (1.09), 641 (1.40), 647 (1.43), 663 (1.08), 671 (1.39), 683 (1.52), 685 (1.29), 714 (1.40), 718 (1.33), 741 (1.20), 743 (1.24), 891 (1.07), 892 (1.08), 934 (1.04), 935 (1.03). Here q is in the reciprocal axes of the conventional cell.", "In DFT the crystal is stable at the wavevectors that were calculated, near the volume that zero-point motion gives it, and hasn't been tested elsewhere. The electrons are smeared by 0.25 eV, which can hide an instability that comes from states near the Fermi level. The crystal is stable throughout the zone in the learned potential PET-OMat, on a structure that the potential relaxed and DFT didn't. Left out are defects, melting and other changes of phase, and any anharmonicity beyond the modes' shift with strain. The spins keep their order at 0 K, so what its loss does to the volume, which makes Invar and other magnets shrink, is left out too."]}, "run_times": {"this_calculation": ["PBEsol single point (20 atoms, 72 k-points, spin-polarised): 8 s on 4 vCPUs (AMD EPYC).", "PBEsol single point, 115 runs (spin-polarised): from 6 s (10 atoms, 792 k-points) to 2.1 min (40 atoms, 112 k-points) on 16 vCPUs, summing to 44 min.", "PBEsol relaxation (20 atoms, 256 k-points, spin-polarised, 8 steps): 12 s on 16 vCPUs (AMD EPYC).", "The learned potential PET-OMat, relaxation, and quasi-harmonic phonons in supercells (10-atom unit cell): 71 s on 4 vCPUs (AMD EPYC).", "Together these used 12 vCPU-hours."]}}